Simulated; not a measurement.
{"formula": "KIF", "space_group": "I4/mmm", "property": "refractive index and optical absorption", "method": {"name": "r²SCAN+rVV10 by independent particles, moved to HSE06's gap, without excitons, local fields, phonons or spin–orbit coupling", "program": "dft", "known_error": "In our tests on 54 crystals with direct gaps over 1.2 eV, it missed the refractive index measured below the gap by 3% on average, while Abbe numbers were about a quarter too high, and absorption near the edge was often only half the measured."}, "notes": ["Local fields, which are strong in a molecule or a molecular ion, would lower the index most along its bonds, and can halve the birefringence. If p, d or f levels of I form a band edge, spin–orbit coupling mixes them, which can brighten a weak or forbidden transition, though not one that parity forbids, and can shrink the spread between polarisations.", "The onsets share the error of HSE06's gap. In our tests on 150 semiconductors to which it gave 1 to 4 eV, HSE06 missed the measured gap by 0.3 eV on average, and was up to about 1 eV too narrow in ionic ones.", "Coordinates of k are in the reciprocal axes of the conventional cell.", "The remaining notes are on the crystal's structure and ground state.", "The gap of a halide in r²SCAN+rVV10 is typically 25 to 35% too narrow, by our tests."], "caution": "Some of these results are doubtful; see the notes after them.", "values": {"refractive_index_at_long_wavelengths": 1.88, "electronic_permittivity": 3.52, "refractive_index_at_589_nm": 1.96, "refractive_index_at_589_nm_by_polarisation": {"across c": 1.68, "along c": 2.41}, "birefringence_at_long_wavelengths": 0.614, "birefringence_at_589_nm": 0.731, "abbe_number": null, "onset_of_direct_absorption_at_1_per_μm_eV": 2.6, "onset_above_band_gap_eV": 0.61, "onset_of_direct_absorption_at_10_per_μm_eV": 4.37, "direct_absorption_at_589_nm_per_μm": 0, "efficiency_of_an_ideal_solar_cell_0.5_μm_thick_by_direct_absorption_percent": 4.0}, "structure": {"cell": {"a": 3.971, "c": 20.497}, "sites": [["K", "4e", 0, 0, 0.1815], ["I", "4e", 0, 0, 0.4333], ["F", "4e", 0, 0, 0.306]], "relaxed_in": "r²SCAN+rVV10", "starting_structure": "a calculated one from the Alexandria database"}, "ground_state": {"method": "r²SCAN+rVV10", "program": "dft", "energy_above_hull_meV_per_atom": 65, "magnetic_order": "none"}, "notes_on_the_results": {"notes": ["Every transition is moved up by 0.74 eV, which makes the least direct gap 2.27 eV, as in HSE06. The band gap in HSE06 is 1.98 eV, and without phonons nothing is absorbed between the two.", "The transition across r²SCAN+rVV10's least direct gap, at the zone-boundary point k = (0, 0, 1), is weak: its Kane energy 2|p|²/m is 0.07 eV, as a mean over polarisations (0.11 across c and 0.00 along c). That is summed over the 2 transitions within about 0.03 eV of the lowest. The first transition at that point whose mean Kane energy is 1 eV or more lies 2.03 eV higher.", "Direct absorption that is under 1 per μm, but can still matter in a thick piece, begins at the least direct gap of 2.27 eV.", "Some polarisation reaches 1 per μm at 2.51 eV, and each has done so by 4.11 eV. But they don't all reach it at once until 5.26 eV. By axis, it is first reached at 2.51 eV across c and 4.11 eV along c.", "Up to 9 eV, the mean ε₂, smoothed by 0.1 eV, has peaks of 16 at 4.9 eV, 3.0 at 7.8 eV and 7.8 at 8.7 eV.", "The mean index rises by 0.0654 from 656 to 486 nm, for an Abbe number of 14.7, which doesn't count, since the crystal absorbs at or near those wavelengths.", "Sunlight (AM1.5G) offers 15.0 mA/cm² above the band gap of 1.98 eV, of which a film 500 nm thick on a mirror, with no reflection at its front, absorbs 2.6 by direct transitions. With only the radiative loss of a perfect absorber with that gap, a film's efficiency would be 4.0%.", "Spin–orbit coupling, which is left out, narrows the least direct gap by 0.34 eV, and may move the onsets by as much. The absorption at 589 nm could then be much stronger. A solar cell's efficiency could be far from this one."]}, "run_times": {"this_property": ["HSE06 single point with band energies, 2 runs (6 atoms, 147 k-points): 19 s (bands at 2 k-points) and 28 s (bands at 1 k-point) on 16 vCPUs (Intel Xeon).", "r²SCAN+rVV10 single point with independent-particle optics (6 atoms, 100 k-points, 50-point k-mesh for the optics, 63 bands, k·p interpolation between the k-points): 34 s on 4 vCPUs (Intel Xeon).", "r²SCAN+rVV10 single point with independent-particle optics (6 atoms, 100 k-points, 1 k-point for the optics, 12 empty bands): 22 s on 4 vCPUs (Intel Xeon).", "Together these used 16 vCPU-minutes."]}}